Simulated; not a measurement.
{"formula": "Sr2AuAs", "space_group": "Fm-3m", "property": "relaxed structure and formation energy", "method": {"name": "r²SCAN+rVV10", "program": "our DFT code", "known_error": "On compounds with a large volume per atom in our tests, it missed measured formation enthalpies by 0.06 eV per atom and volumes by 1.7% on average. Its competing phases and elements may have used any of our builds. Put on one zero, their energies agreed within 0.13 meV per atom in nine of ten, but about one magnetic run in fifty ended in another state."}, "notes": ["A learned potential took the relaxation's first steps, and DFT finished it. No distortion of lower symmetry was looked for, except any that an order of spins or orbitals brings, so the crystal may be unstable against one.", "The values with spin–orbit coupling rest on a further run, with no atom moved. All the others leave it out. In our tests on six compounds, our DFT code and VASP differed by 0.01 eV per atom on average in the coupling's effect on the formation energy.", "The hull is built from a list of measured and predicted phases of these elements, in the same method. Most of those were relaxed by a learned potential and then loosely by DFT, which in a few left the potential's cell as it was.", "In our tests the cohesive energies of 22 transition metals missed by 0.4 eV per atom on average, and a compound carries its elements' errors in proportion.", "The formation energy is relative to fcc Sr (ferromagnetic in r²SCAN+rVV10, unlike the real metal; the moments lower that metal by about 8 meV per Sr atom), fcc Au and grey As.", "Our list of phases has no other structure of this formula, so none was compared.", "The relaxed crystal is itself among the listed phases, one from the Materials Project."], "caution": "Some of these results are doubtful; see the notes after them.", "structure": {"cell": {"a": 7.561}, "sites": [["Sr", "8c", 0.25, 0.25, 0.25], ["Au", "4a", 0, 0, 0], ["As", "4b", 0.5, 0.5, 0.5]], "relaxed_in": "r²SCAN+rVV10", "before_relaxation": {"source": "a calculated one from the Materials Project", "space_group": "Fm-3m", "cell": {"a": 7.674}, "sites": [["Sr", "8c", 0.25, 0.25, 0.25], ["Au", "4a", 0, 0, 0], ["As", "4b", 0.5, 0.5, 0.5]]}}, "values": {"formation_energy_eV_per_atom": -1.102, "energy_above_hull_meV_per_atom": 37, "cohesive_energy_eV_per_atom": 3.79, "band_gap_eV": 0.72, "gap_is_direct": false, "least_direct_gap_eV": 1.14, "density_g_per_cm3": 6.87, "volume_Å3_per_atom": 27.02, "magnetic_order": "none", "formation_energy_with_spin_orbit_eV_per_atom": -1.083, "band_gap_with_spin_orbit_eV": 0.65, "least_direct_gap_with_spin_orbit_eV": 0.74, "dimensions_of_bonding": 3, "is_polar": false, "nearest_neighbours_Å": {"Sr–As": 3.27, "Sr–Au": 3.27}, "neighbours": {"Sr": "4 As at 3.27 Å and 4 Au at 3.27 Å [SrAs₄ tetrahedron]", "Au": "8 Sr at 3.27 Å [cube]", "As": "8 Sr at 3.27 Å [AsSr₈ cube]"}, "shortest_distances_of_other_pairs_Å": {"Sr–Sr": 3.78}, "lowest_mixture_of_other_formulas": [{"formula": "Sr8AuAs5", "space_group": "I-4", "share_of_atoms": 0.7, "formation_energy_eV_per_atom": -1.305, "structure_is_from": "Alexandria"}, {"formula": "SrAu2", "space_group": "Imma", "share_of_atoms": 0.3, "formation_energy_eV_per_atom": -0.754, "structure_is_from": "the Materials Project"}], "energy_above_that_mixture_meV_per_atom": 37}, "notes_on_the_results": {"notes": ["Through its 4 As, Sr shares edges with 6 Sr, and corners with 16 Sr (Sr–As–Sr 109 to 180°). That count leaves out Au.", "No moments survive from a start with parallel spins.", "The band gap is indirect, from L to a point near k = (0.43, 0, 0). The least direct gap lies at L. Here k is in the reciprocal axes of the conventional cell.", "At its size, the gap in r²SCAN+rVV10 is typically 20 to 40% too narrow, by our tests, and can be under half the real one."]}, "run_times": {"relaxation_and_ground_state": ["The learned potential PET-MAD, first guess at the structure, which DFT may not use (4 atoms): 10 s on 4 vCPUs (AMD EPYC).", "Our DFT code, r²SCAN+rVV10 single point, 3 runs (4 atoms): from 4 s (7×7×7 k-mesh) to 6 s (5×5×5 k-mesh) on 4 vCPUs (AMD EPYC), summing to 15 s.", "Our DFT code, r²SCAN+rVV10 relaxation (4 atoms, 6×6×6 k-mesh, 4 steps): 7 s on 4 vCPUs (AMD EPYC).", "Our DFT code, r²SCAN+rVV10 single point with band energies, 4 runs (4 atoms, 6×6×6 k-mesh): from 4 s (bands at 26 k-points) to 7 s (bands at 41 k-points) on 4 vCPUs (AMD EPYC), summing to 24 s.", "Our DFT code, r²SCAN+rVV10+SOC single point with band energies (4 atoms, 5×5×5 k-mesh, bands at 8 k-points): 9 s on 4 vCPUs (AMD EPYC).", "Together these used 4.3 vCPU-minutes."]}}